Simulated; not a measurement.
{"what": "the F 1s, Si 2p and O 1s XPS lines at a defect", "defect": "a vacancy of O", "passivant": "2 F", "place": "0.2 Å into the amorphous SiO₂ from interface 1, Si(001) under SiO₂", "stack": "SiO₂ on Si(001) (model 2)", "model": "The clean cell has 257 atoms and is 12.2 × 12.2 Å in the plane. It repeats 18 Å of Si and 12 Å of amorphous SiO₂, with no vacuum. In the plane the Si has r²SCAN's lattice constant (a = 5.444 Å). The film is one small, fully bonded network of about 2.2 g/cm³, which stands in for the glass. The channel's atoms with one, two and three bonds to O number 5, 4 and 3 at interface 1, and 3, 4 and 5 at interface 2. The cell is one of 48 networks that were annealed by switching bonds under a model of springs, with six H atoms on chosen sorts of site. The learned potential PET-MAD relaxed the lowest, and r²SCAN chose among eight for a low energy, a clean gap, a small field in the channel and a usual density. The cell was aged until 47 anneals and pushes with PET-MAD proposed nothing that r²SCAN put 0.01 eV lower. r²SCAN then relaxed its atoms and its period. A real interface has many local structures, and this is only one.", "method": "XPS binding energies by ΔSCF in VASP 6.6.1, with plane waves to 420 eV and PAW potentials, in the screened hybrid HSE06, the meta-GGA r²SCAN and the GGA PBEsol, each self-consistent. A binding energy is the total energy with one core electron taken from one atom, less the ground state's, with the atoms held. The valence electrons relax about the hole. The hole is spherical and has no spin, and the other core electrons are frozen, so there are no multiplets, spin–orbit splittings, satellites or widths. The structures were relaxed beforehand in our DFT code's HSE06. The runs have the one k-point (¼, ¼, ¼). The electron leaves the cell, and the hole's periodic images are removed by this study's own solution of Komsa and Pasquarello's model, with the layers' calculated optical permittivities. That leaves a lone hole at its nearest interface, with the thick layer on each side going on for ever, and with any layer of under 8.5 Å between them as it is. No layer has free carriers. The defect has the lowest form that a search found near its site, from starts that were built by rule or proposed by learned potentials. It's named as it was built, and its bonds show what it became. Only a few of the added and near atoms have a hole. Most near ones were picked for a bond to an added atom or for the largest change of their potential in our DFT code, so they aren't typical. Each charge has the spin that a search for lower electronic states found in our DFT code, and keeps it with the hole. Of the charges that stayed at the defect, those given are up to three that HSE06 has lowest as the Fermi level crosses the gap of Si, with the one at its top, and the neutral one of a bare O vacancy. None under −4 was tried, and those over +4 only for some impurities and added protons. The defect's own images are removed by that model too, with static permittivities, and its cell is lined up with the clean stack at the far atoms. The PAW files are F, H, O and Si_GW. VASP's warning from BRMIX comes once, as a charged cell's run starts from neutral atoms' densities, and is harmless there. Where mixing didn't settle, a run went on by direct minimisation, and any error from FEXCP is that first try's.", "known_errors": "Against measurements, this study's HSE06 values (r²SCAN's at metals) were off on average by 0.32 eV (28.4%) in 55 shifts of atoms at interfaces or defects (with the right sign in 50 of the 51 of 0.3 eV or more), 0.33 eV (12.1%) in 16 shifts between layers (with the right sign in 16 of the 16 of 0.3 eV or more) and 0.42 eV (42% of a typical shift of 1 eV) in 38 lines counted from another element's or from a metal's Fermi level. Our marks are 25% with nine right signs in ten for each of the first two groups, and 0.5 eV for the third. By those, the first misses. Without GeO₂'s values, whose miss led us to change Ge's PAW file, the first group was 0.29 eV (26.6%) off, and the first misses. 49 more measured values have no calculated one. A measured peak's assignment to a bonding is itself often inferred, and some were measured on another shell, as Ga's and Ge's 3d. Of the shifts in the first two groups, Si's 36 were 0.20 eV (10.8%) off; O's 12 were 0.50 eV (32.1%) off. As a test of the frozen core, HSE06's shifts between gas molecules were set against all-electron ΔSCF in PySCF: F 1s was, on average over 9 shifts, 0.05 eV (3%) off, mostly too large; Si 2p was, on average over 5 shifts, 0.26 eV (12%) too large; O 1s was, on average over 15 shifts, 0.02 eV (1%) off. In r²SCAN, a cell of twice the area moved six shifts in three clean stacks by up to 0.04 eV (4% of a shift of 1 eV), and a 4 × 4 mesh of k-points by up to 0.01. A shift between two layers includes this model's interface dipole. Its error can only be judged from the band offsets, which have the functional's own error too. In our DFT code's HSE06 its barrier for holes from Si into amorphous SiO₂, as a mean over its interfaces, is 0.73 eV (16%) under the median of 4 laboratories' measurements. Over this study's defects the size checks average 0.02, 0.03 and 0.07 eV at charges 0, ±1 and ±2 (about 9, 3 and 6% of the initial-state changes), though far-reaching forms have none. At ±3 and ±4, where few have one, the correction for the defect's images averages 0.4 eV (25%). No higher charge has one, so those are the least sure. ", "conventions": "A shift is positive where the binding energy is higher, and counts from a layer's mean line in the clean stack: Si 2p from that of the Si and O 1s from that of the amorphous SiO₂. A mean line is that of the layer's regular inner atoms, with their mean initial state and the mean screening of up to three of them. A shift's initial-state part is that of the core's Kohn–Sham level in the ground state, and its final-state part is the rest, which comes from how the hole is screened. Each binding energy is calculated as a difference from the same line in a gas, and put on an absolute scale by the measured F 1s at 694.23 eV in HF (as given in Huang, J. Chem. Theory Comput., 20, 7990, 2024), Si 2p at 107.3 eV in SiH₄ (as given in Ozaki, arXiv:1607.05544, 2016) and O 1s at 539.9 eV in H₂O (as given in Huang, J. Chem. Theory Comput., 20, 7990, 2024). A shift uses no measured value. The valence edge of Si is its bulk's, at the layer's middle in the clean stack, in each functional's own bands, and a crystal's includes spin–orbit coupling. Its distance from this cell's last filled level is our DFT code's, with r²SCAN's for PBEsol. A measurement from the Fermi level is higher by that level's height over the edge. An IAO charge is an atom's charge in our DFT code's intrinsic atomic orbitals, in HSE06, without the hole. Atoms keep their numbers in the clean stack. A depth counts from the plane that divides two layers, which an interface's own atoms can lie on either side of. Both interfaces are Si(001) under SiO₂. Added atoms follow the last. A change is an atom's binding energy with the defect, less its own in the clean stack. Places in Å count from the defect's centre, with z across the layers.", "mean_lines_of_the_clean_stack": [{"line": "Si 2p", "layer": "Si", "inner_atoms": 90, "of_which_a_hole_counts_in_the_mean": 1, "shift_eV": "the zero", "Si 2p binding energy from the valence edge of Si, eV": {"HSE06": 99.14, "r²SCAN": 99.29, "PBEsol": 99.61}, "standard_deviation_of_their_initial_state_shifts_in_PBEsol_eV": 0.09, "slope_of_the_layer's_initial_state_shifts_along_z_in_PBEsol_eV_per_nm": -0.01, "part of the line that is screening by the other layers, in the continuum model, eV": 0.02}, {"line": "Si 2p", "layer": "amorphous SiO₂", "inner_atoms": 15, "of_which_a_hole_counts_in_the_mean": 3, "shift_eV": {"HSE06": 4.08, "r²SCAN": 4.19, "PBEsol": 3.8}, "Si 2p binding energy from the valence edge of Si, eV": {"HSE06": 103.22, "r²SCAN": 103.48, "PBEsol": 103.42}, "standard_deviation_of_their_initial_state_shifts_in_PBEsol_eV": 0.16, "slope_of_the_layer's_initial_state_shifts_along_z_in_PBEsol_eV_per_nm": 0.08, "part of the line that is screening by the other layers, in the continuum model, eV": -0.25}, {"line": "O 1s", "layer": "amorphous SiO₂", "inner_atoms": 32, "of_which_a_hole_counts_in_the_mean": 3, "shift_eV": "the zero", "O 1s binding energy from the valence edge of Si, eV": {"HSE06": 532.24, "r²SCAN": 532.57, "PBEsol": 532.74}, "standard_deviation_of_their_initial_state_shifts_in_PBEsol_eV": 0.11, "slope_of_the_layer's_initial_state_shifts_along_z_in_PBEsol_eV_per_nm": 0.08, "part of the line that is screening by the other layers, in the continuum model, eV": -0.23}], "the_same_atoms_in_the_clean_stack": [{"atom": "Si166", "place": "1.2 Å into the Si from interface 1", "bonds_angstrom": {"O183": 1.662, "Si119": 2.366, "Si118": 2.366, "Si147": 2.444}, "iao_charge": 0.59, "Si 2p shift, eV": {"HSE06": 1.2, "r²SCAN": 1.21, "PBEsol": 1.08}, "parts_of_PBEsol's_shift_eV": {"initial_state": 0.8, "final_state": 0.28}}, {"atom": "Si161", "place": "1.8 Å into the amorphous SiO₂ from interface 1", "bonds_angstrom": {"O224": 1.61, "O189": 1.611, "O247": 1.623, "O183": 1.623}, "iao_charge": 1.83, "Si 2p shift, eV": {"HSE06": 3.78, "r²SCAN": 3.89, "PBEsol": 3.48}, "parts_of_PBEsol's_shift_eV": {"initial_state": 1.46, "final_state": 2.02}}, {"atom": "O247", "place": "2.6 Å into the amorphous SiO₂ from interface 1", "bonds_angstrom": {"Si161": 1.623, "Si2": 1.632}, "bond_angles_degrees": [137], "iao_charge": -0.92, "O 1s shift, eV": {"HSE06": -0.08, "r²SCAN": -0.08, "PBEsol": -0.08}, "parts_of_PBEsol's_shift_eV": {"initial_state": 0.07, "final_state": -0.15}}], "with_the_defect": [{"charge": "0", "net_spin_moment_mu_B": 0, "Fermi levels at which our DFT code's HSE06 has it lowest of the charges that stayed at the defect, in eV over the valence edge of Si where that layer comes nearest, in a gap of 1.13 eV": [0.0, 1.13], "place": "0.4 Å into the amorphous SiO₂ from interface 1", "new_bonds_angstrom": {"Si161–F258": 1.58, "Si166–F259": 1.61}, "atoms_with_a_hole": [{"atom": "F259", "which": "added", "place": "0.3 Å into the Si from interface 1", "bonds_angstrom": {"Si166": 1.609}, "iao_charge": -0.53, "F 1s binding energy from the valence edge of Si, eV": {"HSE06": 684.85, "r²SCAN": 685.22, "PBEsol": 685.31}}, {"atom": "Si166", "which": "bonded to the added F", "place": "1.5 Å into the Si from interface 1", "bonds_angstrom": {"F259": 1.609, "Si119": 2.313, "Si118": 2.35, "Si147": 2.418}, "iao_charge": 0.66, "Si 2p shift, eV": {"HSE06": 1.13, "r²SCAN": 1.13, "PBEsol": 1.0}, "parts_of_PBEsol's_shift_eV": {"initial_state": 0.66, "final_state": 0.34}, "change_eV": {"HSE06": -0.07, "r²SCAN": -0.08, "PBEsol": -0.08}, "parts_of_PBEsol's_change_eV": {"initial_state": -0.14, "final_state": 0.06}}, {"atom": "Si161", "which": "bonded to the added F", "place": "2.5 Å into the amorphous SiO₂ from interface 1", "bonds_angstrom": {"F258": 1.577, "O189": 1.6, "O247": 1.606, "O224": 1.624}, "iao_charge": 1.89, "Si 2p shift, eV": {"HSE06": 4.22, "r²SCAN": 4.32, "PBEsol": 3.89}, "parts_of_PBEsol's_shift_eV": {"initial_state": 1.56, "final_state": 2.33}, "change_eV": {"HSE06": 0.44, "r²SCAN": 0.43, "PBEsol": 0.41}, "parts_of_PBEsol's_change_eV": {"initial_state": 0.1, "final_state": 0.31}}, {"atom": "O247", "which": "3.0 Å from the defect's centre", "place": "3.1 Å into the amorphous SiO₂ from interface 1", "bonds_angstrom": {"Si161": 1.606, "Si2": 1.625}, "bond_angles_degrees": [135], "iao_charge": -0.92, "O 1s shift, eV": {"HSE06": 0.18, "r²SCAN": 0.18, "PBEsol": 0.16}, "parts_of_PBEsol's_shift_eV": {"initial_state": 0.16, "final_state": 0.0}, "change_eV": {"HSE06": 0.26, "r²SCAN": 0.27, "PBEsol": 0.24}, "parts_of_PBEsol's_change_eV": {"initial_state": 0.09, "final_state": 0.15}}], "near_atoms_angstrom": {"F259": [0.71, 0.43, -0.64], "F258": [-0.96, -0.61, 0.8], "Si166": [0.64, -0.56, -1.92], "Si161": [-0.16, -0.37, 2.14], "O189": [1.42, -0.46, 1.9], "O247": [-0.57, 1.08, 2.71], "Si118": [-1.44, -0.72, -2.99], "O224": [-0.64, -1.61, 3.08], "Si147": [1.3, -2.87, -1.64], "O255": [-3.54, 0.23, -0.81], "O209": [-2.94, -2.28, -0.56], "Si154": [2.97, -0.4, 2.31], "O200": [0.78, -3.32, 1.76], "Si155": [-3.29, -1.14, -1.64], "O191": [3.82, -0.16, 0.97], "Si119": [2.25, 0.41, -3.28], "Si140": [-0.62, -3.15, 2.53], "O244": [-1.82, -3.42, 1.5], "O238": [3.27, 2.6, -1.35], "Si128": [3.98, 1.25, -1.96], "Si146": [-2.84, -3.65, 0.26]}, "PBEsol's initial-state changes of the near atoms' lines, with no hole, eV": {"Si166 2p": -0.14, "Si161 2p": 0.1, "O189 1s": 0.07, "O247 1s": 0.09, "Si118 2p": 0.02, "O224 1s": 0.22, "Si147 2p": 0.0, "O255 1s": -0.03, "O209 1s": -0.06, "Si154 2p": 0.06, "O200 1s": 0.05, "Si155 2p": 0.0, "O191 1s": 0.0, "Si119 2p": -0.21, "Si140 2p": 0.12, "O244 1s": 0.01, "O238 1s": -0.08, "Si128 2p": -0.05, "Si146 2p": 0.05}}], "agreement_of_the_functionals_on_the_changes": {"margin": 0.1, "all methods": {"on_each_atom's_sign": {"agree": 2, "disagree": 0, "too_close_to_tell": 1}, "on_each_pair's_order": {"agree": 3, "disagree": 0}}, "r²SCAN against HSE06": {"on_each_atom's_sign": {"agree": 2, "disagree": 0, "too_close_to_tell": 1}, "on_each_pair's_order": {"agree": 3, "disagree": 0}, "mean_difference": -0.00333, "mean_absolute_difference_as_percent_of_the_mean_size": 3.9, "mean_absolute_difference_in_changes_between_atoms_as_percent_of_their_mean_size": 3.9}, "PBEsol against HSE06": {"on_each_atom's_sign": {"agree": 2, "disagree": 0, "too_close_to_tell": 1}, "on_each_pair's_order": {"agree": 3, "disagree": 0}, "mean_difference": -0.02, "mean_absolute_difference_as_percent_of_the_mean_size": 7.8, "mean_absolute_difference_in_changes_between_atoms_as_percent_of_their_mean_size": 3.9}}, "median minutes for one hole on 32 CPUs, with each functional starting from the last one's orbitals": {"PBEsol": 4.4, "r²SCAN": 5.5, "HSE06": 21.3}, "run_times": ["single points of the ground state in VASP, in PBEsol, then r²SCAN, then HSE06, 2 runs (257 to 258 atoms): 1,768 to 2,164 s each on 32 vCPUs (AMD EPYC).", "single points with a core hole in VASP, in PBEsol, then r²SCAN, then HSE06, 14 runs (257 to 258 atoms): 1,223 to 2,756 s each on 32 vCPUs (AMD EPYC, Intel Xeon)."]}